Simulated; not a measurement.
{"formula": "CaMn(HAsO4)2·2H2O", "space_group": "P-1", "property": "dielectric response", "method": {"name": "r²SCAN+U+rVV10 (U = 1.7 eV on Mn) finite displacements for the vibrations and the Born charges, by forces and Berry phases, and HSE06 perturbation theory for the electronic permittivity, at 0 K, in its magnetic order", "program": "dft", "known_error": "In our tests of this method on magnetic insulators in which HSE06 gave a value, most of them with a U, the electronic permittivity was typically 5% from the measured one (12 crystals, whose mean errors reached 10%), and the static one typically 7% (15, many measured at room temperature, whose mean errors reached 21%), but no tested crystal was molecular or hydrogen-bonded or was made of layers or chains."}, "notes": ["Perturbation theory here doesn't take r²SCAN with spin, so the electronic permittivity is HSE06's, on the same structure.", "Any group that turns in the real crystal, and would add to the static permittivity, is held here in one orientation.", "The indices and the reflectance, at normal incidence, hold well below the gap and above the vibrations, and the polarisability is by Clausius and Mossotti's relation. A single permittivity is a mean over directions, and the single index and the reflectance follow from the mean electronic permittivity. The principal indices are listed lowest first, and the birefringence is their spread.", "Tensors have x along a and y in the plane of a and b, and a Born tensor is that of the atom at its site's listed position, with a row for each direction of the field. An element's sites are numbered in the structure's order.", "The listed frequencies are harmonic, at Γ and transverse, with each degenerate set given once. Stability away from Γ wasn't calculated.", "The remaining notes are on the crystal's structure and ground state.", "In our tests on oxides of divalent Mn or Ni, the gap in r²SCAN with a U was mostly too narrow, by up to 1.8 eV.", "r²SCAN+U+rVV10 can choose the wrong magnetic order, or give one to a crystal that really has none."], "caution": "Some of these results are doubtful; see the notes after them.", "structure": {"cell": {"a": 6.938, "b": 7.566, "c": 8.389, "alpha": 83.77, "beta": 82.16, "gamma": 81.4}, "sites": [["Ca", "2i", 0.1297, 0.393, 0.1711], ["Mn", "2i", 0.3348, 0.6545, 0.4228], ["H", "2i", 0.1483, 0.1048, 0.9444], ["H", "2i", 0.2432, -0.0336, 0.6857], ["H", "2i", 0.2213, 0.0175, 0.104], ["H", "2i", 0.2924, 1.0176, 0.341], ["H", "2i", 0.4245, 0.716, 0.0524], ["H", "2i", 0.5013, 0.9267, 0.2643], ["As", "2i", 0.1662, 0.2696, 0.5799], ["As", "2i", 0.3654, 0.6324, 0.8185], ["O", "2i", 0.0546, 0.6291, 0.3456], ["O", "2i", 0.1365, 0.1196, 0.0593], ["O", "2i", 0.1602, 0.1925, 0.402], ["O", "2i", 0.1799, 0.5276, 0.9102], ["O", "2i", 0.2333, 0.092, 0.7214], ["O", "2i", 0.3072, 0.765, 0.6534], ["O", "2i", 0.341, 0.403, 0.5729], ["O", "2i", 0.3627, 0.9101, 0.2867], ["O", "2i", 0.4166, 0.7836, 0.9462], ["O", "2i", 0.4222, 0.5092, 0.205]], "relaxed_in": "r²SCAN+U+rVV10 (U = 1.7 eV on Mn)", "starting_structure": "a measured one from the Crystallography Open Database"}, "values": {"static_permittivity": 6.53, "electronic_permittivity": 2.64, "ionic_permittivity": 3.89, "refractive_index": 1.63, "principal_refractive_indices": [1.613, 1.621, 1.643], "birefringence": 0.03, "reflectance_below_the_gap": 0.057, "electronic_polarisability_Å3_per_formula_unit": 18.1, "static_permittivity_tensor": [[7.22, -0.29, -0.23], [-0.29, 6.31, -0.08], [-0.23, -0.08, 6.06]], "electronic_permittivity_tensor": [[2.66, -0.04, 0.02], [-0.04, 2.64, 0], [0.02, 0, 2.63]], "born_charges_e": [{"site": "Ca", "mean": 2.41, "tensor": [[2.56, -0.06, 0], [0.06, 2.04, 0.04], [0.09, -0.06, 2.64]]}, {"site": "Mn", "mean": 2.35, "tensor": [[2.57, 0.12, 0], [0.07, 2.18, -0.06], [0.02, 0.17, 2.31]]}, {"site": "H1", "mean": 0.58, "tensor": [[0.38, 0.05, -0.01], [0.06, 0.36, 0.02], [-0.04, 0.07, 0.99]]}, {"site": "H2", "mean": 0.87, "tensor": [[0.29, -0.16, -0.05], [-0.03, 2.16, 0.35], [-0.02, -0.21, 0.16]]}, {"site": "H3", "mean": 0.56, "tensor": [[0.49, -0.08, 0.19], [-0.13, 0.54, -0.15], [0.21, -0.12, 0.65]]}, {"site": "H4", "mean": 0.78, "tensor": [[0.42, -0.37, -0.16], [-0.54, 1.41, 0.48], [-0.23, 0.47, 0.53]]}, {"site": "H5", "mean": 0.57, "tensor": [[0.32, -0.13, 0.13], [-0.03, 0.52, -0.15], [0.02, -0.33, 0.87]]}, {"site": "H6", "mean": 0.56, "tensor": [[0.98, -0.07, -0.02], [-0.12, 0.35, -0.05], [0.03, -0.03, 0.35]]}, {"site": "As1", "mean": 3.35, "tensor": [[3.54, -0.14, -0.06], [0, 3.5, -0.15], [0.05, -0.09, 3.01]]}, {"site": "As2", "mean": 3.29, "tensor": [[3.37, 0, 0.12], [-0.11, 3.02, -0.12], [0.02, -0.07, 3.49]]}, {"site": "O1", "mean": -1.68, "tensor": [[-2.29, 0.46, 0.2], [0.41, -1.5, -0.31], [0.15, -0.31, -1.26]]}, {"site": "O2", "mean": -1.07, "tensor": [[-0.87, -0.04, -0.11], [-0.07, -1.1, -0.02], [-0.16, -0.05, -1.24]]}, {"site": "O3", "mean": -1.64, "tensor": [[-1.18, 0.13, -0.1], [0.15, -1.77, -0.38], [-0.08, -0.28, -1.97]]}, {"site": "O4", "mean": -1.68, "tensor": [[-2.1, -0.23, 0.28], [-0.24, -1.12, 0.3], [0.31, 0.34, -1.81]]}, {"site": "O5", "mean": -1.63, "tensor": [[-1.15, 0.32, -0.13], [0.18, -2.45, 0.32], [-0.09, 0.54, -1.29]]}, {"site": "O6", "mean": -1.65, "tensor": [[-1.09, 0.13, -0.18], [0.19, -2.04, 0.15], [-0.2, 0.31, -1.82]]}, {"site": "O7", "mean": -1.67, "tensor": [[-2.16, -0.49, 0.06], [-0.52, -1.68, 0.09], [0.01, 0.02, -1.18]]}, {"site": "O8", "mean": -1.31, "tensor": [[-1.14, 0.24, 0.08], [0.37, -1.67, 0.01], [0.05, -0.06, -1.11]]}, {"site": "O9", "mean": -1.29, "tensor": [[-0.99, -0.07, -0.29], [-0.11, -1.23, -0.25], [-0.25, -0.23, -1.66]]}, {"site": "O10", "mean": -1.7, "tensor": [[-1.92, 0.4, 0.04], [0.41, -1.53, -0.15], [0.1, -0.09, -1.65]]}], "infrared_active_frequencies_cm-1": [85, 92, 105, 117, 124, 130, 139, 152, 160, 173, 180, 199, 209, 219, 224, 236, 248, 257, 278, 292, 322, 326, 348, 358, 363, 387, 399, 409, 428, 438, 456, 469, 548, 584, 665, 692, 703, 727, 764, 808, 814, 827, 851, 856, 869, 878, 1017, 1138, 1249, 1636, 1658, 2753, 2972, 3458, 3496, 3594, 3650], "permittivity_that_each_adds": [0.05, 0.2, 0.04, 0.03, 0.03, 0.24, 0.14, 0.13, 0.03, 0.01, 0.21, 0.07, 0.06, 0.08, 0.07, 0.34, 0.08, 0.1, 0.07, 0.06, 0.11, 0.15, 0.09, 0.1, 0.07, 0.15, 0.13, 0.12, 0.05, 0.12, 0.05, 0.01, 0.07, 0.06, 0.02, 0.02, 0.03, 0.03, 0.01, 0.07, 0.11, 0.03, 0.01, 0.01, 0.03, 0.05, 0.01, 0.01, 0.01, 0.0, 0.0, 0.04, 0.03, 0.01, 0.01, 0.0, 0.01], "other_optical_frequencies_cm-1": [70, 88, 94, 100, 114, 117, 122, 130, 133, 144, 156, 163, 166, 176, 185, 194, 212, 227, 242, 247, 274, 282, 305, 325, 338, 346, 358, 367, 390, 395, 407, 427, 437, 446, 461, 585, 614, 668, 699, 731, 739, 779, 806, 819, 841, 853, 861, 869, 896, 1022, 1148, 1251, 1639, 1655, 2749, 2961, 3442, 3491, 3590, 3650], "highest_polar_longitudinal_frequency_cm-1": 3666}, "measured": ["Measured: refractive index 1.618 (fluckite, at 589 nm, least principal value).", "Measured: refractive index 1.642 (fluckite, at 589 nm, greatest principal value)."], "ground_state": {"method": "r²SCAN+U+rVV10", "program": "dft", "energy_above_hull_meV_per_atom": 10, "magnetic_order": "antiferromagnetic"}, "notes_on_the_results": {"notes": ["Light that passes straight through the layers has indices of 1.620 and 1.632, which differ by 0.012.", "For a field straight across the layers the static permittivity is 6.32. Of the 3.89 that the ions add to the mean permittivity, 0.34 comes from the vibration at 236 cm⁻¹ (kinetic energy 55% O, 17% Ca and 15% Mn). The lowest vibration that adds 0.1 or more is at 92 cm⁻¹ (51% O, 24% Ca and 18% As), and adds 0.20. The polar vibrations' mean frequency, weighted by what each adds and taken over inverse squares, is 203 cm⁻¹. That leaves out those under 92 cm⁻¹, which together add only 0.05.", "The lowest optical vibration's kinetic energy is 53% O, 25% As and 12% Ca, and the highest one's 93% H.", "A proton lies in a short hydrogen bond, which harmonic vibrations describe poorly.", "The structure's symmetry forbids piezoelectricity.", "For comparison, the crystal was relaxed again and calculated wholly in PBEsol, with a U of 3.9 eV on Mn, without dispersion forces. Its volume there is 1.9% larger. Its gap on the k-mesh is then 2.84 eV. That gives a mean electronic permittivity of 2.90 and a static one of 7.25, with the lowest vibration at 78 cm⁻¹. That relaxation, and any run in PBEsol with phonons or Berry phases, count in this record's times, but not in its values."]}, "run_times": {"this_property": ["r²SCAN+U+rVV10 finite-difference Γ-point phonons with their ground state (80 atoms, 24 k-points, spin-polarised): 2.9 h on 16 vCPUs (Intel Xeon).", "r²SCAN+U+rVV10 single point with Berry-phase polarisation, 121 runs (80 atoms, 36 k-points, spin-polarised): 22 s to 3.9 min each on 16 vCPUs, summing to 4.4 h.", "HSE06 single point (80 atoms, 6 k-points, spin-polarised): 2.6 min on 16 vCPUs (Intel Xeon).", "HSE06 DFPT permittivity and Born charges with their ground state (80 atoms, 6 k-points, further k-points of its own for the field's response, spin-polarised): 56 min on 32 vCPUs (Intel Xeon).", "PBEsol+U single point (80 atoms, 12 k-points, spin-polarised): 21 s on 16 vCPUs (Intel Xeon).", "PBEsol+U relaxation, 2 runs (80 atoms, spin-polarised): 83 s (48 k-points, 2 steps) and 90 s (12 k-points, 12 steps) on 16 vCPUs (Intel Xeon).", "PBEsol+U single point with band energies, 2 runs (80 atoms, 48 k-points, spin-polarised): 65 s (bands at 7 k-points) and 74 s (bands at 82 k-points) on 16 vCPUs.", "PBEsol+U DFPT Γ-point phonons, permittivity and Born charges with their ground state (80 atoms, 24 k-points, further k-points of its own for the field's response, spin-polarised): 55 min on 16 vCPUs (Intel Xeon).", "Together these used 163 vCPU-hours."]}}